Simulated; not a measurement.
{"formula": "CaRu4As12", "space_group": "Im-3", "property": "Bader charges", "method": {"name": "r²SCAN, with Bader's analysis of the density", "program": "our DFT code", "known_error": "In our tests on over 100 crystals, our DFT code's and VASP's mean charges of an element differed by 0.01 e in the median, and by about 0.3 e at most, in perchlorates, where our DFT code's match a calculation with all the electrons."}, "notes": ["A Bader charge is not an oxidation state: in a salt it's usually smaller, and in an alloy it also counts how the atoms share the space.", "Our own script averages the atoms' charges, and gives any maximum of the density on a bond between two like atoms of a non-metal or metalloid to those atoms.", "Electrons between the atoms, as in an electride, count as an atom's unless the density has a maximum there."], "values": {"mean_charges_e": {"Ca": 1.48, "Ru": -0.07, "As": -0.1}, "mean_basin_volumes_Å3": {"Ca": 14.1, "Ru": 16.8, "As": 19.1}}, "structure": {"cell": {"a": 8.532}, "sites": [["Ca", "2a", 0, 0, 0], ["Ru", "8c", 0.25, 0.25, 0.25], ["As", "24g", 0, 0.1492, 0.351]], "relaxed_in": "r²SCAN", "starting_structure": "a calculated one from the Alexandria database"}, "ground_state": {"method": "r²SCAN", "program": "our DFT code", "energy_above_hull_meV_per_atom": 23, "magnetic_order": "none"}, "run_times": {"this_property": ["Our DFT code, r²SCAN single point with Bader charges (17 atoms, 256 k-points): 46 s on 4 vCPUs (AMD EPYC)."]}}